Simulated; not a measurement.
{"formula": "Ba2In2Sn7", "space_group": "C2/m", "property": "orbital make-up of the electronic states", "method": {"name": "r²SCAN, with Löwdin's projections of the states", "program": "our DFT code", "known_error": "In our tests on 61 crystals, our DFT code and VASP agreed within 0.05 eV on a centre and 1 point on a share nine times in ten, but another choice of orbitals often changes a share by 10 to 60% of itself, and typically moves a centre by 0.1 eV, or by 0.3 for an early metal's d and 0.7 for a metal's p."}, "notes": ["Our DFT code projects the states on free atoms' orbitals, made orthogonal by Löwdin's method, and our own script averages over energy, so counts and shares are approximate.", "A shell's centre is the mean energy of the middle 80% of its filled states, over all its element's atoms, and its marks are the means around their 10% and 90% points. Its count includes its share of the bonds, so a formally empty shell has one too.", "Energies are from the Fermi level, and states are counted down to −17 eV. A shell may have gaps between its marks, so its centre is a mean and needn't be a level. Weight in a distant band can pull a mark far out, and the centre too.", "Densities of states are of both spins, and are converged to about 5%, except beside narrow peaks and in dips. Those at the Fermi level are averaged over about 0.1 eV, so beside a steep edge they take in its tail.", "The rest of the states lies in shells that aren't named, such as most elements' outer s, or in no orbital, as between the atoms. Most metals' empty p shells aren't projected on, so their neighbours' counts and shares take in part of that weight.", "The empty d shell of Ba is projected on for the shares, and not for the counts.", "The d shell of Ba is wide enough to take in part of the neighbours' states, so its weight at the Fermi level can be too high.", "These states are calculated without spin–orbit coupling, which would split Ba 5p, In 5p and Sn 5p.", "The remaining notes are on the crystal's structure and ground state.", "r²SCAN puts grey tin, the reference for Sn, about 0.1 eV per atom too far below white tin, the metal (against the real difference in Mehl et al., arXiv:2010.07168). So a metal's formation energy can be about 0.1 eV too high for each Sn atom, as our fit to measured intermetallics also finds, with a wide scatter. That changes its energy above the hull only where elemental Sn is a competing phase."], "structure": {"cell": {"a": 10.454, "b": 11.128, "c": 6.414, "beta": 105.94}, "sites": [["Ba", "4i", 0.2094, 0, 0.131], ["In", "4g", 0, 0.2744, 0], ["Sn", "2c", 0, 0, 0.5], ["Sn", "4i", 0.4421, 0, 0.6962], ["Sn", "8j", 0.2225, 0.1786, 0.6664]], "relaxed_in": "r²SCAN", "starting_structure": "a calculated one from the Alexandria database"}, "values": {"filled_shells": {"Ba 5p": {"electrons_per_atom": 6.0, "centre_eV": -13.89, "lower_mark_eV": -14.0, "upper_mark_eV": -13.6}, "In 5s": {"electrons_per_atom": 1.5, "centre_eV": -4.56, "lower_mark_eV": -8.0, "upper_mark_eV": -1.1}, "In 5p": {"electrons_per_atom": 1.8, "centre_eV": -2.84, "lower_mark_eV": -8.5, "upper_mark_eV": -0.5}, "Sn 5s": {"electrons_per_atom": 1.5, "centre_eV": -6.97, "lower_mark_eV": -9.5, "upper_mark_eV": -2.8}, "Sn 5p": {"electrons_per_atom": 2.7, "centre_eV": -2.51, "lower_mark_eV": -7.1, "upper_mark_eV": -0.5}}, "states_at_the_fermi_level_per_eV_per_atom": 0.38, "mean_states_per_eV_per_atom_in_ranges_from_the_fermi_level": {"−1.5 to 0 eV": 0.57, "−0.3 to 0 eV": 0.53, "0 to 0.3 eV": 0.39, "0 to 1.5 eV": 0.43}, "shares_at_the_fermi_level_percent": {"Sn 5p": 56, "Ba 5d": 16, "In 5p": 12, "Sn 5s": 9, "In 5s": 4, "the rest": 3}, "states_at_the_fermi_level_per_eV_per_atom_of_its_element": {"Ba 5d": 0.33, "In 5s": 0.08, "In 5p": 0.25, "Sn 5s": 0.052, "Sn 5p": 0.33}}, "ground_state": {"method": "r²SCAN", "program": "our DFT code", "energy_above_hull_meV_per_atom": 128, "magnetic_order": "none"}, "notes_on_the_results": {"notes": ["Within 1.5 eV of the Fermi level the density of states, per eV and atom and averaged over about 0.1 eV, is highest (0.63) at −1.25 eV. Within 1.5 eV of the Fermi level it is lowest (0.32) at +0.45 eV."]}, "run_times": {"this_property": ["Our DFT code, r²SCAN single point with density of states, 2 runs (11 atoms, 150 k-points, 891-point k-mesh for the density of states): 41 to 55 s each on 16 vCPUs (AMD EPYC).", "Of these, the runs added for the analysis of the shells (methods run: r²SCAN) used 15 vCPU-minutes.", "Of these, the runs added for the analysis of the Fermi level (methods run: r²SCAN) used 11 vCPU-minutes.", "A calculation may also rest on runs that weren't added for it."]}}